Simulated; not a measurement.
{"formula": "MgZn3S4", "space_group": "I-42m", "property": "point defect", "of": {"defect": "S on Zn's site", "site": ["Zn", "4d", 0, 0.5, 0.25]}, "method": {"name": "r²SCAN supercell at one k-point, searched from several starting structures in PBEsol, corrected for its size, and set against HSE06's band edges", "program": "VASP 6.6.1, with our DFT code for the band edges and the permittivity, and pydefect 0.10.1 for the correction"}, "notes": ["The remaining notes are on the crystal's structure and ground state.", "The gap in r²SCAN is typically 20 to 30% too narrow, by our tests."], "caution": "Some of these results are doubtful; see the notes after them.", "structure": {"cell": {"a": 5.459, "c": 10.907}, "sites": [["Mg", "2a", 0, 0, 0], ["Zn", "2b", 0, 0, 0.5], ["Zn", "4d", 0, 0.5, 0.25], ["S", "8i", 0.2423, 0.2423, 0.3718]], "relaxed_in": "r²SCAN", "starting_structure": "a calculated one from the Alexandria database"}, "values": {"host_band_gap_eV": 3.62, "stable_charges": [2, 1, 0, -1, -2], "further_charges_may_be_stable": true, "transition_levels": [{"charges": "+2/+1", "above_valence_band_eV": 0.34, "below_conduction_band_eV": 3.28}, {"charges": "+1/0", "above_valence_band_eV": 0.78, "below_conduction_band_eV": 2.84}, {"charges": "0/-1", "above_valence_band_eV": 1.95, "below_conduction_band_eV": 1.67}, {"charges": "-1/-2", "above_valence_band_eV": 2.48, "below_conduction_band_eV": 1.14}], "formation_energy_with_fermi_level_at_valence_band_top_eV": {"+3": 1.53, "+2": 1.17, "+1": 1.5, "0": 2.28, "-1": 4.23, "-2": 6.71}, "formation_energy_with_fermi_level_in_mid_gap_eV": 2.28, "growth_for_these_energies": {"favours_the_defect": "most", "chemical_potentials_from_elements_at_0_K_eV": {"S": 0.0, "Zn": -1.96}, "in_equilibrium_with": ["the phases into which the crystal would decompose, in its place", "elemental S", "solid ZnS from the Materials Project"]}, "opposite_growth": {"chemical_potentials_from_elements_at_0_K_eV": {"S": -1.96, "Zn": 0.0}, "in_equilibrium_with": ["the phases into which the crystal would decompose, in its place", "elemental Zn", "solid ZnS from the Materials Project"], "adds_to_formation_energy_eV": 3.93}, "unpaired_electrons": {"+2": 0, "+1": 1, "0": 0, "-1": 1, "-2": 0}, "capture_of_a_carrier": {"charge_before": -1, "captures": "hole", "zero_phonon_line_eV": 1.95, "relaxation_energy_eV": 0.86, "mean_phonon_energy_meV": 19, "huang_rhys_factor": 45.1, "classical_barrier_to_nonradiative_capture_eV": 0.35, "emission_peak_if_radiative_eV": 1.09, "emission_width_at_300_K_eV": 0.51}}, "ground_state": {"method": "r²SCAN", "program": "our DFT code", "energy_above_hull_meV_per_atom": 17, "magnetic_order": "none"}, "notes_on_the_results": {"notes": ["Charges from +4 to −2 were calculated, in a supercell of 48 atoms whose images lie 10.2 Å apart. There, at one mean-value k-point, away from Γ, VASP relaxed 25 defect structures with PBEsol, and then, with r²SCAN, the best at each charge that the defect held. A relaxation stops, often at its first step in the second functional, once it is predicted to gain under 4 meV more in the first or 8 meV in the second, and that gain is counted. One that runs out of steps may have up to 50 meV left. The size correction (after Kumagai and Oba) uses a static permittivity of 7.9 to 8.0 by axis. Of two sites it is on the one that is lowest at a charge of +4, by 0.35 eV in PBEsol. Its other charges were started only there, and on another site its levels may differ.", "Aligned by the mean electrostatic potential, HSE06's valence-band top lies 0.46 eV below r²SCAN's, and its conduction-band bottom 0.16 eV above r²SCAN's, whose gap is 3.00 eV with the supercell's settings. Unless it is said below, a deep level stays put while those edges move, so its depth changes by that edge's shift.", "At a charge of +2, it has 3 S at 2.09 to 2.48 Å, where Zn had 4 S at 2.34 Å (of which 1 S is now 2.64 Å away). At a charge of +1, with one unpaired electron and 77% of the atoms' spin on two S, it has 3 S at 2.19 to 2.46 Å, where Zn had 4 S at 2.34 Å (of which 1 S is now 2.90 Å away), and lies 0.5 Å off the site. At a charge of 0, it has 3 S at 2.22 to 2.50 Å, where Zn had 4 S at 2.34 Å (of which 1 S is now 3.29 Å away), and lies 0.8 Å off the site. At a charge of −1, with one unpaired electron and 53% of the atoms' spin on one S, it has 1 S at 2.10 Å, where Zn had 4 S at 2.34 Å (of which 3 S are now 2.73 to 3.35 Å away), and lies 1.2 Å off the site. At a charge of −2, it has 2 S at 2.17 to 2.64 Å and 1 Mg at 2.52 Å, where Zn had 4 S at 2.34 Å (of which 2 S are now 3.39 Å away), and lies 1.4 Å off the site, and one S atom has moved 0.7 Å away from the defect's site.", "These energies put the crystal 17 meV per atom above its competing phases of other formulas, which is within the functional's error, so it is taken as level with them, which narrows the chemical potentials' range or fixes them.", "At a charge of −1 the defect can capture a hole from the valence-band top, which frees 1.95 eV. The atoms then move, by 5.9 amu^½ Å in mass-weighted distance, and give 0.86 eV to phonons, so the emission peaks at 1.09 eV. Of that relaxation, 0.14 eV is the correction for the cell's size, mostly for the ions' polarisation beyond it. The motion and its forces are only those within the cell. By the forces that set off that motion, the phonons' mean energy is 19 meV, and so the Huang–Rhys factor is 45. That makes the band 0.30 eV wide at half its height in the cold, and 0.51 eV at 300 K. The two states' parabolas cross 0.35 eV up, which is the classical barrier to capture without light. Any error in HSE06's gap passes into these energies. Stiff modes rule the phonons' mean energy, so the Huang–Rhys factor is a lower bound. In our tests in GaN, this method's emission peaks were 0.15 to 0.9 eV too low.", "A separate search, for the crystal's doping limits, found this defect lower, with a formation energy at the valence-band top of 1.34 eV at a charge of +1, though perhaps on another site. So a stable charge or a level may be missing or wrong here.", "With the Fermi level less than 0.26 eV below the conduction-band bottom its energy is below zero, so it would form until it had pushed the Fermi level back.", "At a charge of +3, where it isn't stable, the last carriers may be the band's own, which only so small a cell holds near the defect. The size correction reaches 2.3 eV, so the energy at a charge of +3 is less sure. The level (+2/+1) lies inside r²SCAN's own valence band, and would leave the gap if it moved with that edge to HSE06's. Only the nearest neighbours are listed, so longer bonds may be left out. HSE06 often makes so wide a gap too narrow, by a few tenths of an eV or, in the widest, by over 2 eV, so levels may lie further from one edge or both than is given, and one just inside the true gap may be missed. The edges' error also passes into the formation energies of charged states, and of those with a shallow or localised carrier."], "on_the_method": {"known_error": "This sort of defect wasn't checked systematically, but donors' levels deeper than 0.1 eV were 0.4 eV from measured ones on average, and anion vacancies' 0.6 eV; formation energies were 0.5 eV off for Schottky and Frenkel pairs, nearly all in halides, and a like calculation of neutral oxygen vacancies was 0.8 eV off."}}, "run_times": {"this_property": ["Our DFT code, r²SCAN single point (8 atoms, 75 k-points): 7 s on 4 vCPUs (AMD EPYC).", "Our DFT code, HSE06 single point (8 atoms, 75 k-points): 20 s on 16 vCPUs (AMD EPYC).", "Our DFT code, r²SCAN single point with band energies (8 atoms, 147 k-points, bands at 4 k-points): 10 s on 4 vCPUs (AMD EPYC).", "Our DFT code, r²SCAN DFPT Γ-point phonons, permittivity and Born charges with their ground state (8 atoms, 5×5×5 k-mesh, further k-points of its own for the field's response): 21 s on 16 vCPUs (AMD EPYC).", "pydefect, finite-size charge corrections, 26 runs: 2 to 3 s each on 4 vCPUs (Intel Xeon), summing to 59 s.", "Its runs, timed or not, include those on the perfect crystal, and any on an element, but not those behind its hull of competing phases."]}}